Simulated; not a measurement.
{"fragment": "cyclo[CH(SiH3)CHCHCHCH]", "formula": "SiC5H8", "face": "CoSi₂(111)", "about": "Part of a network of reactions for the thermal atomic layer deposition of CoSi2 on itself. The slab was cut from the crystal at rev-vdW-DF2's lattice (a = 5.349 Å), and is 10.7 Å thick, with its lowest 50% of atoms held and Si outermost. In rev-vdW-DF2 it had the lowest surface energy of 18 endings of 9 low-index faces that aren't polar, each in its smallest cell, at chemical potentials midway between those of the film's equilibria with its two neighbouring solids. In rev-vdW-DF2's tests of this slab with Cl, CO and an adatom, a finer k-mesh than the energies' moved an energy of adsorption by up to 0.02 eV (1.6%), a wider cell (where the site was the same) by 0.01 eV (1.2%), and more held layers by 0.09 eV (7.5%), where the percentages are of those energies' mean size.", "method": "Plane-wave PAW DFT. rev-vdW-DF2 made the structures and vibrations, from starts that learned potentials proposed, and r²SCAN+rVV10, optB88-vdW and RPBE are single points on those structures. optB88-vdW is close kin to rev-vdW-DF2, so their agreement shows little, and RPBE has no dispersion, so it binds large fragments too weakly. A star marks what is adsorbed. Each fragment is alone in its cell on a clean face, where a film that grows is crowded and rough. Energies are electronic, with no zero-point energy unless they say so. The slab is Co36Si72, with its lowest 54 atoms held, in a cell of 1.12 nm² by 30 Å, with a dipole correction. Its k-mesh is 2×2 shifted for structures and 3×3 shifted for energies, which are extrapolated from a Gaussian smearing of 0.2 eV. Each energy had a search for lower electronic states. rev-vdW-DF2's also tested for a magnet, and the other methods have spin only where it found one. Free molecules and solids were relaxed in rev-vdW-DF2 too, in cells and meshes of their own, and each method has one cutoff for them and the slab. Atoms count as bonded within 1.22 times the sum of their covalent radii plus 0.1 Å, and hollows of different stacking aren't told apart. Wavenumbers are with the slab held still, so by the reduced mass the stretch of a bond to one of its atoms is too low, by up to about half where that atom is much the lighter.", "search": "The learned potential PET-MAD relaxed 112 starts, which were made by bringing the free molecule down onto the face, so a form that lies behind a barrier isn't among them. It then tried 96 changes to the lowest. Another learned potential relaxed 144 more starts. DFT relaxed 5 of the proposed structures.", "known_errors": ["Against 9 binding energies of H, O and small molecules on Ru, Rh and Ir, derived from measurements, the mean absolute error was 0.33 eV (29% of the mean size) in rev-vdW-DF2, 0.49 (43%) in r²SCAN+rVV10, 0.33 (29%) in optB88-vdW and 0.29 (25%) in RPBE. In rev-vdW-DF2, all of them were too strong. RPBE's error is mostly that of NH₃ and two alkanes, which it binds too weakly or not at all. In rev-vdW-DF2, 7 differences between them of over 0.2 eV (0.61 on average) were 25% off, and 100% had the right sign. So rev-vdW-DF2 missed our pass mark (0.2 eV and 25%, with differences under 50% off and 85% right in sign). Trends between faces are barely tested. No measured case had a halogen, a precursor or a large ligand, or was on Mo or a compound.", "A random 75 early fragments were searched again, about three times as hard and from another seed. In rev-vdW-DF2 that found a state over 0.1 eV lower (3% of a mean formation energy) in 6 of them, by at most 0.8 eV. The larger ones among them had had about 50 to 65 starts on PET-MAD, where later ones have 112."], "adsorption_energy_eV": {"reaction": "cyclo[CH(SiH3)CHCHCHCH](g) → cyclo[CH(SiH3)CHCHCHCH]*", "rev-vdW-DF2": -0.79, "r²SCAN+rVV10": -0.96, "optB88-vdW": -0.81, "RPBE": 0.42, "range": "1.38 eV, 185% of their mean size (0.17 eV without RPBE)", "signs": "differ, but only by RPBE's"}, "formation_energy_eV": {"reaction": "SiH4(g) + 5 CH4(g) → cyclo[CH(SiH3)CHCHCHCH]* + 8 H2(g)", "rev-vdW-DF2": 5.2, "r²SCAN+rVV10": 5.81, "optB88-vdW": 5.16, "RPBE": 7.09, "range": "1.93 eV, 33% of their mean size (0.65 eV without RPBE)", "signs": "agree"}, "desorption": {"about": "Whole, by detailed balance with an ideal gas, assuming that every collision sticks with no barrier, on 15 sites a nm². It may react sooner. The adsorbate's atoms vibrate harmonically on a rigid slab, with imaginary modes and those under 50 cm⁻¹ raised to that, which understates the entropy of what is loosely bound.", "°C": [200, 300, 400], "rev-vdW-DF2_zero_point_change_on_adsorbing_eV": 0.02, "free_energy_of_adsorption_at_10_Pa_eV": {"rev-vdW-DF2": [0.61, 0.89, 1.17], "r²SCAN+rVV10": [0.44, 0.72, 1.0], "optB88-vdW": [0.59, 0.87, 1.15]}, "log10_rate_constant_per_s": {"rev-vdW-DF2": [10.4, 11.7, 12.6], "r²SCAN+rVV10": [8.6, 10.2, 11.3], "optB88-vdW": [10.2, 11.5, 12.5], "range": [1.8, 1.5, 1.3]}, "unbound_at_this_structure_or_too_weakly_bound_for_a_rate_in": ["RPBE"]}, "in_rev-vdW-DF2": {"bonded": "C to 1 Si (×2)", "bonds_to_the_slab_Å": {"C7–Si(s)": [2.03], "C13–Si(s)": [2.03]}, "own_bonds_Å": {"Si1–H2": 1.49, "Si1–H3": 1.49, "Si1–H4": 1.49, "Si1–C5": 1.9, "C5–C7": 1.54, "C7–C9": 1.49, "C9–C11": 1.36, "C5–C13": 1.54, "C11–C13": 1.49}, "bader_charge_e": -0.9, "bader_charges_e": {"Si1": 2.64, "C5": -0.63, "C7": -0.49, "C9": -0.05, "C11": -0.05, "C13": -0.49}, "work_function_eV": {"clean": 5.15, "with_it": 4.68}, "largest_move_of_a_slab_atom_Å": 0.26, "wavenumbers_cm-1": "62 72 106 121 132 200 206 223 333 477 531 571 648 717 752 770 786 877 886 903 906 919 921 948 995 1022 1060 1086 1124 1141 1199 1232 1313 1509 2149 2157 2169 2866 2939 2940 3088 3107", "poses_and_their_eV_above_it_on_the_structures_mesh": [["C to 1 Si (×2)", 0.0], ["C to 1 Si", 0.07], ["C to 1 Co and 1 Si (×2)", 0.22], ["C to 1 Si; C to 1 Co", 0.3]], "structure_Å": "Si1 0.00 0.00 4.03; H2 -0.01 1.11 5.03; H3 1.23 -0.83 4.22; H4 -1.21 -0.85 4.21; C5 0.00 0.69 2.25; H6 0.00 -0.21 1.62; C7 1.22 1.60 2.01; H8 2.13 1.33 2.56; C9 0.67 2.95 2.34; H10 1.30 3.82 2.54; C11 -0.69 2.94 2.34; H12 -1.32 3.81 2.53; C13 -1.22 1.60 2.00; H14 -2.13 1.32 2.56; Si(s) 1.82 1.44 0.08; Si(s) -1.83 1.43 0.07"}, "run_times": ["a search for a fragment's poses with the learned potential PET-MAD (122 atoms): 1,880 s on 16 vCPUs (AMD EPYC).", "relaxations with a learned potential, and not DFT (122 atoms): 41 s on one shared H100.", "rev-vdW-DF2 relaxation of a slab, 6 runs (108 to 122 atoms): 32 to 295 s each on 16 vCPUs (AMD EPYC).", "rev-vdW-DF2 single point on a slab, with a search for lower electronic states, 4 runs (108 to 122 atoms): 27 to 418 s each on 16 vCPUs (AMD EPYC).", "r²SCAN+rVV10 single point on a slab, with a search for lower electronic states, 2 runs (108 to 122 atoms): 159 to 175 s each on 16 vCPUs (AMD EPYC).", "optB88-vdW single point on a slab, with a search for lower electronic states, 2 runs (108 to 122 atoms): 43 to 96 s each on 16 vCPUs (AMD EPYC).", "RPBE single point on a slab, with a search for lower electronic states, 2 runs (108 to 122 atoms): 38 to 50 s each on 16 vCPUs (AMD EPYC).", "rev-vdW-DF2 force constants of an adsorbate by finite differences in the DFT code, 3 runs (122 atoms): 385 to 625 s each on 16 vCPUs (AMD EPYC)."]}